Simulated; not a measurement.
{"formula": "KAuH2F8", "space_group": "C2/m", "property": "relaxed structure and formation energy", "method": {"name": "r²SCAN", "program": "our DFT code", "known_error": "On oxides and halides in our tests, it missed measured formation enthalpies by 0.07 eV per atom and volumes by 1% on average. Its competing phases and elements may have used any of our builds. Put on one zero, their energies agreed within 0.13 meV per atom in nine of ten, but about one magnetic run in fifty ended in another state."}, "notes": ["The values with spin–orbit coupling rest on a further run, with no atom moved. All the others leave it out. In our tests on six compounds, our DFT code and VASP differed by 0.01 eV per atom on average in the coupling's effect on the formation energy.", "The hull is built from a list of measured and predicted phases of these elements, in the same method. Most of those were relaxed by a learned potential and then loosely by DFT, which in a few left the potential's cell as it was.", "In our tests the cohesive energies of 22 transition metals missed by 0.4 eV per atom on average, and a compound carries its elements' errors in proportion.", "A label such as F1 counts that element's sites, in the structure's order.", "The formation energy is relative to bcc K, fcc Au, H₂ molecules and F₂ molecules.", "Our list of phases has no other structure of this formula, so none was compared.", "In our tests on compounds of Rh, Ir, Pd, Pt or Au with oxygen or a halogen, the gap in r²SCAN was typically 30 to 50% narrower than HSE06's, which may itself be too wide."], "structure": {"cell": {"a": 8.441, "b": 5.465, "c": 7.607, "beta": 99.64}, "sites": [["K", "2a", 0, 0, 0], ["Au", "2c", 0, 0, 0.5], ["H", "4i", 0.3014, 0, 0.7703], ["F", "4i", 0.2297, 0, 0.5498], ["F", "4i", 0.3127, 0, 0.8963], ["F", "8j", 0.002, 0.2383, 0.684]], "relaxed_in": "r²SCAN", "before_relaxation": {"source": "a calculated one from the Alexandria database", "space_group": "P-1", "cell": {"a": 5.067, "b": 5.069, "c": 7.722, "alpha": 81.79, "beta": 83.34, "gamma": 68.5}, "sites": [["K", "1a", 0, 0, 0], ["Au", "1b", 0, 0, 0.5], ["H", "2i", 0.2901, 0.3084, 0.2289], ["F", "2i", 0.2283, 0.2425, 0.4445], ["F", "2i", 0.2363, 0.7689, 0.3192], ["F", "2i", 0.2386, 0.7735, 0.6882], ["F", "2i", 0.2976, 0.3262, 0.1025]]}}, "values": {"formation_energy_eV_per_atom": -1.651, "energy_above_hull_meV_per_atom": 29, "cohesive_energy_eV_per_atom": 2.98, "band_gap_eV": 2.73, "gap_is_direct": true, "least_direct_gap_eV": 2.73, "density_g_per_cm3": 3.74, "volume_Å3_per_atom": 14.41, "magnetic_order": "none", "formation_energy_with_spin_orbit_eV_per_atom": -1.674, "band_gap_with_spin_orbit_eV": 2.72, "least_direct_gap_with_spin_orbit_eV": 2.72, "dimensions_of_bonding": 3, "is_polar": false, "nearest_neighbours_Å": {"H–F": 0.95, "Au–F": 1.91, "K–F": 2.74}, "neighbours": {"K": "10 F (4 at 2.74, 2 at 2.88 and 4 at 3.19 Å)", "Au": "6 F at 1.91 Å [AuF₆ octahedron, angles 86 to 94°]", "H": "1 F at 0.95 Å, facing 1 F at 1.68 Å (F–H···F 165°)", "F1": "1 H at 1.68 Å (bonded to another atom) and 1 Au at 1.91 Å", "F2": "1 H at 0.95 Å and 3 K (1 at 2.88 and 2 at 3.19 Å)", "F3": "1 Au at 1.91 Å and 1 K at 2.74 Å"}, "shortest_distances_of_other_pairs_Å": {"K–Au": 3.8}, "lowest_mixture_of_other_formulas": [{"formula": "KAuF6", "space_group": "R-3", "share_of_atoms": 0.667, "formation_energy_eV_per_atom": -1.697, "structure_is_from": "our own calculations"}, {"formula": "HF", "space_group": "Cmc2_1", "share_of_atoms": 0.333, "formation_energy_eV_per_atom": -1.647, "structure_is_from": "our own calculations"}], "energy_above_that_mixture_meV_per_atom": 29}, "notes_on_the_results": {"notes": ["DFT reaches this structure both by itself and after a learned potential has taken the relaxation's first steps. No distortion of lower symmetry was looked for, except any that an order of spins or orbitals brings, so the crystal may be unstable against one.", "The crystal's relaxation began in space group P-1 with 12 atoms in the primitive cell, and ended within 0.03 Å of the higher symmetry of space group C2/m.", "The KAuF₆ in the mixture lies 6 meV per atom below a measured form, which is in space group R-3m (COD 1510146).", "No moments survive from a start with parallel spins.", "The band gap is direct, at the zone-boundary point k = (1, 0, 0). The valence bands are as high at the zone-boundary point k = (1, 0, −0.5), to within 0.01 eV. Here k is in the reciprocal axes of the conventional cell."]}, "run_times": {"relaxation_and_ground_state": ["The learned potential PET-MAD, first guess at the structure, which DFT may not use (12 atoms): 10 s on 4 vCPUs (AMD EPYC).", "Our DFT code, r²SCAN single point, 3 runs (12 atoms): from 18 s (48 k-points) to 39 s (60 k-points, spin-polarised) on 4 vCPUs (Intel Xeon), summing to 96 s.", "Our DFT code, r²SCAN relaxation, 3 runs (12 atoms): from 10 s (48 k-points, 6 steps) to 20 s (75 k-points, 8 steps) on 16 vCPUs (Intel Xeon), summing to 44 s.", "Our DFT code, r²SCAN relaxation (12 atoms, 32 k-points, 6 steps): 17 s on 4 vCPUs (Intel Xeon).", "Our DFT code, r²SCAN single point with band energies (12 atoms, 60 k-points, bands at 194 k-points): 16 s on 16 vCPUs (Intel Xeon).", "Our DFT code, r²SCAN single point with band energies (12 atoms, 60 k-points, bands at 30 k-points): 16 s on 4 vCPUs (Intel Xeon).", "Our DFT code, r²SCAN+SOC single point with band energies (12 atoms, 48 k-points, bands at 14 k-points): 20 s on 16 vCPUs (Intel Xeon).", "Together these used 31 vCPU-minutes."]}}